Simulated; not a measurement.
{"formula": "Li3CeTh2Se6", "space_group": "C2/m", "property": "relaxed structure and formation energy", "method": {"name": "r²SCAN", "program": "our DFT code", "known_error": "On compounds other than oxides and halides in our tests, it missed measured formation enthalpies by 0.06 eV per atom and volumes by 1.6% on average. Its competing phases and elements may have used any of our builds. Put on one zero, their energies agreed within 0.13 meV per atom in nine of ten, but about one magnetic run in fifty ended in another state."}, "notes": ["A learned potential took the relaxation's first steps, and DFT finished it. No distortion of lower symmetry was looked for, except any that an order of spins or orbitals brings, so the crystal may be unstable against one.", "The values with spin–orbit coupling rest on a further run, with no atom moved and the spins started along c. All the others leave it out. In our tests on ThN and ThTe, the coupling raised the formation energy by 0.01 eV per atom in our DFT code, but by 0.06 and 0.03 in VASP.", "The hull is built from a list of measured and predicted phases of these elements, in the same method. Most of those were relaxed by a learned potential and then loosely by DFT, which in a few left the potential's cell as it was.", "In our tests the cohesive energies of Th to Cm missed by up to 1 eV per atom.", "The states at the Fermi level are averaged over about 0.1 eV.", "A label such as Li1 counts that element's sites, in the structure's order.", "The formation energy is relative to bcc Li, fcc Ce, fcc Th and trigonal Se.", "Our list of phases has no other structure of this formula, so none was compared.", "r²SCAN leaves the 4f electron of trivalent Ce at the Fermi level, which can make an insulator a metal. A partly filled 4f shell has several states in r²SCAN, and a calculation can end in one that is up to 0.1 eV per atom above the lowest.", "Thorium has no stable isotope, so this crystal is radioactive.", "r²SCAN can give a metal moments that are too large, or that the real one lacks, and can choose the wrong order.", "The moment on Ce is the spin alone, without the orbital moment, which opposes the spin and is usually larger."], "values": {"formation_energy_eV_per_atom": -1.757, "energy_above_hull_meV_per_atom": 72, "cohesive_energy_eV_per_atom": 4.74, "band_gap_eV": 0.0, "states_at_fermi_level_per_eV_per_atom": 0.62, "unenhanced_sommerfeld_coefficient_mJ_per_K2_per_mol_of_atoms": 1.45, "density_g_per_cm3": 6.17, "volume_Å3_per_atom": 24.63, "magnetic_order": "antiferromagnetic", "kind_of_order_is_decided_in_this_method": true, "net_moment_μB_per_formula_unit": 0.0, "formation_energy_with_spin_orbit_eV_per_atom": -1.755, "band_gap_with_spin_orbit_eV": 0.0, "states_at_fermi_level_with_spin_orbit_per_eV_per_atom": 0.6, "dimensions_of_bonding": 3, "is_polar": false, "nearest_neighbours_Å": {"Li–Se": 2.81, "Th–Se": 2.95, "Ce–Se": 3.0}, "neighbours": {"Li1": "6 Se (2 at 2.81 and 4 at 2.87 Å) [LiSe₆ octahedron, angles 85 to 95°]", "Li2": "6 Se (2 at 2.81, 2 at 2.86 and 2 at 2.88 Å) [LiSe₆ octahedron, angles 86 to 95°]", "Ce": "6 Se (4 at 3.00 and 2 at 3.01 Å) [CeSe₆ octahedron]", "Th": "6 Se (4 at 2.95 and 2 at 2.96 Å) [ThSe₆ octahedron]", "Se1": "3 Li (1 at 2.81 and 2 at 2.86 Å), 2 Th at 2.96 Å and 1 Ce at 3.01 Å", "Se2": "3 Li (1 at 2.81, 1 at 2.87 and 1 at 2.88 Å), 2 Th at 2.95 Å and 1 Ce at 3.00 Å"}, "lowest_mixture_of_other_formulas": [{"formula": "CeThSe3", "space_group": "Pnma", "share_of_atoms": 0.417, "formation_energy_eV_per_atom": -2.121, "structure_is_from": "Alexandria"}, {"formula": "Li2Se", "space_group": "Fm-3m", "share_of_atoms": 0.375, "formation_energy_eV_per_atom": -1.429, "structure_is_from": "the Materials Project"}, {"formula": "Th2Se3", "space_group": "Pnma", "share_of_atoms": 0.208, "formation_energy_eV_per_atom": -1.961, "structure_is_from": "the Materials Project"}], "energy_above_that_mixture_meV_per_atom": 72}, "structure": {"cell": {"a": 7.176, "b": 12.419, "c": 7.051, "beta": 109.84}, "sites": [["Li", "2a", 0, 0, 0], ["Li", "4g", 0, 0.3332, 0], ["Ce", "2d", 0, 0.5, 0.5], ["Th", "4h", 0, 0.1661, 0.5], ["Se", "4i", 0.2501, 0, 0.768], ["Se", "8j", 0.2418, 0.17, 0.2351]], "relaxed_in": "r²SCAN", "before_relaxation": {"source": "a calculated one from the Alexandria database", "space_group": "C2/m", "cell": {"a": 7.15, "b": 12.387, "c": 7.048, "beta": 109.77}, "sites": [["Li", "2a", 0, 0, 0], ["Li", "4g", 0, 0.3325, 0], ["Ce", "2d", 0, 0.5, 0.5], ["Th", "4h", 0, 0.1665, 0.5], ["Se", "4i", 0.2528, 0, 0.7677], ["Se", "8j", 0.2429, 0.1683, 0.2332]]}}, "notes_on_the_results": {"notes": ["Through its 6 Se, each Li shares edges with 6 Li, 2 Ce and 4 Th, and corners with 2 Ce and 4 Th. Through its 6 Se, Ce shares edges with 6 Li and 6 Th, and corners with 6 Li. Through its 6 Se, Th shares edges with 6 Li, 3 Ce and 3 Th, and corners with 6 Li."]}, "run_times": {"relaxation_and_ground_state": ["The learned potential PET-MAD, first guess at the structure, which DFT may not use (12 atoms): 18 s on 4 vCPUs (AMD EPYC).", "Our DFT code, r²SCAN single point (12 atoms, 36 k-points, spin-polarised): 2.8 min on 4 vCPUs (Intel Xeon).", "Our DFT code, r²SCAN single point, 10 runs (spin-polarised): from 50 s (12 atoms, 120 k-points, light settings) to 4.1 min (12 atoms, 288 k-points) on 16 vCPUs (Intel Xeon), summing to 15 min.", "Our DFT code, r²SCAN relaxation (12 atoms, 135 k-points, spin-polarised, 6 steps): 5.4 min on 16 vCPUs (Intel Xeon).", "Our DFT code, r²SCAN single point (12 atoms, 5×5×5 k-mesh, light settings): 25 s on 4 vCPUs (Intel Xeon).", "Our DFT code, r²SCAN single point, 4 runs (24 atoms, spin-polarised): from 59 s (72 k-points, light settings) to 2.8 min (144 k-points) on 16 vCPUs (Intel Xeon), summing to 6.3 min.", "Our DFT code, r²SCAN relaxation (24 atoms, 144 k-points, spin-polarised, 4 steps): 3.0 min on 16 vCPUs (Intel Xeon).", "Our DFT code, r²SCAN single point with band energies (24 atoms, 144 k-points, bands at 229 k-points, spin-polarised): 3.8 min on 16 vCPUs (Intel Xeon).", "Our DFT code, r²SCAN single point with density of states (24 atoms, 32 k-points, 256-point k-mesh for the density of states, spin-polarised): 1.8 min on 16 vCPUs (Intel Xeon).", "Our DFT code, r²SCAN+SOC single point with density of states (24 atoms, 32 k-points, 256-point k-mesh for the density of states): 6.9 min on 16 vCPUs (Intel Xeon).", "Together these used 11 vCPU-hours."]}}